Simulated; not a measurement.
{"formula": "Sr2PtGe2", "space_group": "C2/m", "property": "orbital make-up of the electronic states", "method": {"name": "r²SCAN, with Löwdin's projections of the states", "program": "our DFT code", "known_error": "In our tests on 61 crystals, our DFT code and VASP agreed within 0.05 eV on a centre and 1 point on a share nine times in ten, but another choice of orbitals often changes a share by 10 to 60% of itself, and typically moves a centre by 0.1 eV, or by 0.3 for an early metal's d and 0.7 for a metal's p."}, "notes": ["Our DFT code projects the states on free atoms' orbitals, made orthogonal by Löwdin's method, and our own script averages over energy, so counts and shares are approximate.", "A shell's centre is the mean energy of the middle 80% of its filled states, over all its element's atoms, and its marks are the means around their 10% and 90% points. Its count includes its share of the bonds, so a formally empty shell has one too.", "Energies are from the Fermi level, and states are counted down to −12 eV, or −17 for Ge 4s and Ge 4p. A shell may have gaps between its marks, so its centre is a mean and needn't be a level. Weight in a distant band can pull a mark far out, and the centre too.", "Densities of states are of both spins, and are converged to about 5%, except beside narrow peaks and in dips. Those at the Fermi level are averaged over about 0.1 eV, so beside a steep edge they take in its tail.", "The rest of the states lies in shells that aren't named, such as most elements' outer s, or in no orbital, as between the atoms. Most metals' empty p shells aren't projected on, so their neighbours' counts and shares take in part of that weight.", "The empty d shell of Sr is projected on for the shares, and not for the counts.", "The d shell of Sr is wide enough to take in part of the neighbours' states, so its weight at the Fermi level can be too high.", "These states are calculated without spin–orbit coupling, which would split Pt 5d."], "values": {"filled_shells": {"Pt 5d": {"electrons_per_atom": 9.1, "centre_eV": -3.43, "lower_mark_eV": -4.7, "upper_mark_eV": -1.9}, "Ge 4s": {"electrons_per_atom": 1.6, "centre_eV": -8.29, "lower_mark_eV": -9.8, "upper_mark_eV": -3.6}, "Ge 4p": {"electrons_per_atom": 3.4, "centre_eV": -2.25, "lower_mark_eV": -5.0, "upper_mark_eV": -0.4}}, "states_at_the_fermi_level_per_eV_per_atom": 0.45, "mean_states_per_eV_per_atom_in_ranges_from_the_fermi_level": {"−1.5 to 0 eV": 0.58, "−0.3 to 0 eV": 0.54, "0 to 0.3 eV": 0.49, "0 to 1.5 eV": 0.39}, "shares_at_the_fermi_level_percent": {"Ge 4p": 44, "Sr 4d": 31, "Pt 5d": 14, "Ge 4s": 2, "the rest": 8}, "states_at_the_fermi_level_per_eV_per_atom_of_its_element": {"Sr 4d": 0.35, "Pt 5d": 0.32, "Ge 4s": 0.026, "Ge 4p": 0.49}}, "structure": {"cell": {"a": 11.574, "b": 4.475, "c": 10.966, "beta": 117.9}, "sites": [["Sr", "4i", 0.0014, 0, 0.3332], ["Sr", "4i", 0.1875, 0, 0.1084], ["Pt", "4i", 0.2819, 0, 0.6582], ["Ge", "4i", 0.3209, 0, 0.4393], ["Ge", "4i", 0.492, 0, 0.116]], "relaxed_in": "r²SCAN", "starting_structure": "a calculated one from the Open Quantum Materials Database"}, "ground_state": {"method": "r²SCAN", "program": "our DFT code", "energy_above_hull_meV_per_atom": 80, "magnetic_order": "none"}, "notes_on_the_results": {"notes": ["Within 1.5 eV of the Fermi level the density of states, per eV and atom and averaged over about 0.1 eV, is highest (0.73) at the lower end of that range. Within 1.5 eV of the Fermi level it is lowest (0.28) at +0.60 eV.", "The remaining notes are on the crystal's structure and ground state.", "Another structure of this formula, one from Alexandria in space group C2/m too but with its atoms arranged differently, lies 28 meV per atom below the crystal."]}, "run_times": {"this_property": ["Our DFT code, r²SCAN single point with density of states, 2 runs (10 atoms, 9×9×9 k-mesh, 16×16×16 k-mesh for the density of states): 1.7 to 1.9 min each on 16 vCPUs (AMD EPYC).", "Of these, the runs added for the analysis of the shells (methods run: r²SCAN) used 30 vCPU-minutes.", "Of these, the runs added for the analysis of the Fermi level (methods run: r²SCAN) used 27 vCPU-minutes.", "A calculation may also rest on runs that weren't added for it."]}}